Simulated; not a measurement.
{"formula": "BaPdPtIn5", "space_group": "Imm2", "property": "electric field gradients and quadrupole couplings", "method": {"name": "r²SCAN", "program": "our DFT code", "known_error": "These runs use's own PAW data, which differ from the ground state's."}, "notes": ["The gradients are for atoms at rest. Vzz is the tensor's principal value of largest size. A coupling is the size of eQVzz/h, for the isotope's tabulated quadrupole moment Q (Stone, IAEA, INDC(NDS)-0833, 2021). A site's number counts its element's sites in the structure's order.", "Spin–orbit coupling is left out, which can move the gradients at and beside Pt and In. In our tests it moved some heavy elements' by next to nothing, and Bi's in Bi₂Se₃ by over half.", "We haven't compared a gradient at Pt with measurement, so the known error doesn't cover it."], "caution": "Some of these results are doubtful; see the notes after them.", "structure": {"cell": {"a": 4.481, "b": 7.949, "c": 10.988}, "sites": [["Ba", "2a", 0, 0, 0], ["Pd", "2b", 0, 0.5, 0.2342], ["Pt", "2b", 0, 0.5, 0.7594], ["In", "2b", 0, 0.5, 0.9981], ["In", "4d", 0, 0.1943, 0.3408], ["In", "4d", 0, 0.1933, 0.6517]], "relaxed_in": "r²SCAN", "starting_structure": "a calculated one from the Open Quantum Materials Database"}, "values": {"sites": {"Ba": {"Vzz_1e21_V_per_m2": 9.32, "asymmetry": 0.22, "isotope": "137Ba", "quadrupole_coupling_size_MHz": 53.2, "highest_NQR_line_MHz": 26.8}, "Pd": {"Vzz_1e21_V_per_m2": 1.0, "asymmetry": 0.43, "isotope": "105Pd", "quadrupole_coupling_size_MHz": 16.0, "highest_NQR_line_MHz": 4.64}, "Pt": {"Vzz_1e21_V_per_m2": 2.84, "asymmetry": 0.17, "Vzz_axis": "along a"}, "In1": {"Vzz_1e21_V_per_m2": -22.6, "asymmetry": 0.05, "isotope": "115In", "quadrupole_coupling_size_MHz": 423, "highest_NQR_line_MHz": 70.4}, "In2": {"Vzz_1e21_V_per_m2": -8.67, "asymmetry": 0.86, "isotope": "115In", "quadrupole_coupling_size_MHz": 162, "highest_NQR_line_MHz": 25.3}, "In3": {"Vzz_1e21_V_per_m2": -9.52, "asymmetry": 0.58, "isotope": "115In", "quadrupole_coupling_size_MHz": 178, "highest_NQR_line_MHz": 28.8}}}, "ground_state": {"method": "r²SCAN", "program": "our DFT code", "energy_above_hull_meV_per_atom": 1, "magnetic_order": "none"}, "notes_on_the_results": {"notes": ["At Pt, a coarser mesh of k-points changes the gradient by 6%.", "By Löwdin's projections in our DFT code, Pt's d orbitals hold 9.10 electrons, and dxy + dx²−y² − (dxz + dyz)/2 − dz² is −0.03, with z along the axis of Vzz. These counts move charge from anions to cations, so they compare only between sites with like neighbours, and to about 0.03 electron. A positive imbalance makes Vzz more positive, but uneven p orbitals, which aren't counted, often outweigh it.", "The gradient at Pd and Pt is what is left of large parts that cancel. In our repeats of gradients over 0.3 × 10²¹ V/m² that passed our other checks, our DFT code's and VASP's sizes differed by over a quarter at 3 of 36 sites of Pd.", "At Ba, Pd, In1, In2 and In3, a coarser mesh of k-points may change the gradient by up to a quarter, or by 0.04 × 10²¹ V/m² where it is small.", "Where the asymmetry is near 1, Vzz's sign and axis say little."]}, "run_times": {"this_property": ["Our DFT code, r²SCAN single point with electric field gradients (8 atoms, 2,160 k-points): 1.7 min on 4 vCPUs (Intel Xeon).", "Our DFT code, r²SCAN single point with electric field gradients on a coarser k-mesh as a check (8 atoms, 1,080 k-points): 70 s on 4 vCPUs (Intel Xeon).", "Our DFT code, r²SCAN single point (8 atoms, 540 k-points): 57 s on 4 vCPUs (AMD EPYC).", "Together these used 15 vCPU-minutes."]}}